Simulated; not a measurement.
{"formula": "SrScPt2", "space_group": "P4/mmm", "property": "orbital make-up of the electronic states", "method": {"name": "r²SCAN, with Löwdin's projections of the states", "program": "our DFT code", "known_error": "In our tests on 61 crystals, our DFT code and VASP agreed within 0.05 eV on a centre and 1 point on a share nine times in ten, but another choice of orbitals often changes a share by 10 to 60% of itself, and typically moves a centre by 0.1 eV, or by 0.3 for an early metal's d and 0.7 for a metal's p."}, "notes": ["Our DFT code projects the states on free atoms' orbitals, made orthogonal by Löwdin's method, and our own script averages over energy, so counts and shares are approximate.", "A shell's centre is the mean energy of the middle 80% of its filled states, over all its element's atoms, and its marks are the means around their 10% and 90% points. Its count includes its share of the bonds, so a formally empty shell has one too.", "Energies are from the Fermi level, and states are counted down to −12 eV, or −17 for Sc 3d. A shell may have gaps between its marks, so its centre is a mean and needn't be a level. Weight in a distant band can pull a mark far out, and the centre too.", "Densities of states are of both spins, and are converged to about 5%, except beside narrow peaks and in dips. Those at the Fermi level are averaged over about 0.1 eV, so beside a steep edge they take in its tail.", "The rest of the states lies in shells that aren't named, such as most elements' outer s, or in no orbital, as between the atoms. Most metals' empty p shells aren't projected on, so their neighbours' counts and shares take in part of that weight.", "The empty d shell of Sr is projected on for the shares, and not for the counts.", "The d shells of Sr and Sc are wide enough to take in part of the neighbours' states, so their weight in the filled states and at the Fermi level can be too high.", "These states are calculated without spin–orbit coupling, which would split Pt 5d."], "structure": {"cell": {"a": 3.393, "c": 7.255}, "sites": [["Sr", "1a", 0, 0, 0], ["Sc", "1b", 0, 0, 0.5], ["Pt", "2h", 0.5, 0.5, 0.2987]], "relaxed_in": "r²SCAN", "starting_structure": "a calculated one from the Alexandria database"}, "values": {"filled_shells": {"Sc 3d": {"electrons_per_atom": 1.8, "centre_eV": -3.09, "lower_mark_eV": -4.8, "upper_mark_eV": -0.4}, "Pt 5d": {"electrons_per_atom": 9.2, "centre_eV": -3.22, "lower_mark_eV": -4.4, "upper_mark_eV": -2.0}}, "states_at_the_fermi_level_per_eV_per_atom": 0.51, "mean_states_per_eV_per_atom_in_ranges_from_the_fermi_level": {"−1.5 to 0 eV": 0.36, "−0.3 to 0 eV": 0.45, "0 to 0.3 eV": 0.57, "0 to 1.5 eV": 0.6}, "shares_at_the_fermi_level_percent": {"Sc 3d": 32, "Sr 4d": 24, "Pt 5d": 15, "the rest": 28}, "states_at_the_fermi_level_per_eV_per_atom_of_its_element": {"Sr 4d": 0.49, "Sc 3d": 0.65, "Pt 5d": 0.16}}, "ground_state": {"method": "r²SCAN", "program": "our DFT code", "energy_above_hull_meV_per_atom": 50, "magnetic_order": "none"}, "notes_on_the_results": {"notes": ["Within 1.5 eV of the Fermi level the density of states, per eV and atom and averaged over about 0.1 eV, is highest (0.70) at +0.90 eV. Within 1.5 eV of the Fermi level it is lowest (0.19) at −0.55 eV."]}, "run_times": {"this_property": ["Our DFT code, r²SCAN single point with density of states, 2 runs (4 atoms, 605 k-points, 3,249-point k-mesh for the density of states): 16 s each on 4 vCPUs (AMD EPYC).", "Of these, the runs added for the analysis of the shells (methods run: r²SCAN) used 64 vCPU-seconds.", "Of these, the runs added for the analysis of the Fermi level (methods run: r²SCAN) used 64 vCPU-seconds.", "A calculation may also rest on runs that weren't added for it."]}}